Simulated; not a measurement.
{"formula": "C8H5FeNO2S", "space_group": "P2_1/m", "property": "Bader charges", "method": {"name": "r²SCAN+rVV10, with Bader's analysis of the density", "program": "our DFT code", "known_error": "In our tests on over 100 crystals, our DFT code's and VASP's mean charges of an element differed by 0.01 e in the median, and by about 0.3 e at most, in perchlorates, where our DFT code's match a calculation with all the electrons."}, "notes": ["Sites are numbered by element in the order of the structure's list, and are given only where an element's atoms differ by 0.05 e or more.", "A Bader charge is not an oxidation state: in a salt it's usually smaller, and in an alloy it also counts how the atoms share the space.", "Our own script averages the atoms' charges, and gives any maximum of the density on a bond between two like atoms of a non-metal or metalloid to those atoms.", "The remaining notes are on the crystal's structure and ground state.", "In a crystal of molecules, the gap in r²SCAN+rVV10 was typically 35 to 45% narrower than by G₀W₀ in our tests."], "values": {"mean_charges_e": {"N": -1.44, "H": 0.13, "Fe": 1.03, "C": 0.24, "O": -1.19, "S": 0.19}, "charges_of_unlike_sites_e": {"C1": 0.51, "C2": -0.11, "C3": 1.04, "C4": -0.12, "C5": -0.14}, "mean_basin_volumes_Å3": {"N": 17.1, "H": 5.9, "Fe": 8.9, "C": 10.3, "O": 19.5, "S": 32.8}}, "structure": {"cell": {"a": 6.196, "b": 8.759, "c": 7.811, "beta": 91.02}, "sites": [["N", "2e", 0.082, 0.25, 0.0551], ["H", "2e", 0.6378, 0.25, 0.1079], ["H", "4f", 0.303, 0.596, 0.4191], ["H", "4f", 0.3419, 0.5012, 0.0937], ["Fe", "2e", 0.9413, 0.25, 0.8368], ["C", "2e", 0.1695, 0.25, 0.1896], ["C", "2e", 0.6443, 0.25, 0.9697], ["C", "4f", 0.1024, 0.1003, 0.7603], ["C", "4f", 0.3188, 0.6692, 0.3088], ["C", "4f", 0.3404, 0.6186, 0.1352], ["O", "4f", 0.2024, -0.0002, 0.712], ["S", "2e", 0.2938, 0.25, 0.3732]], "relaxed_in": "r²SCAN+rVV10", "starting_structure": "a measured one from the Crystallography Open Database"}, "ground_state": {"method": "r²SCAN+rVV10", "program": "our DFT code", "energy_above_hull_meV_per_atom": 332, "magnetic_order": "none"}, "run_times": {"this_property": ["Our DFT code, r²SCAN+rVV10 single point with Bader charges (36 atoms, 96 k-points): 69 s on 16 vCPUs (Intel Xeon)."]}}